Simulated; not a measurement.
{"formula": "Er2Rh3Ge", "space_group": "R-3m", "property": "orbital make-up of the electronic states", "method": {"name": "r²SCAN, with Löwdin's projections of the states", "program": "our DFT code", "known_error": "In our tests on 61 crystals, our DFT code and VASP agreed within 0.05 eV on a centre and 1 point on a share nine times in ten, but another choice of orbitals often changes a share by 10 to 60% of itself, and typically moves a centre by 0.1 eV, or by 0.3 for an early metal's d and 0.7 for a metal's p."}, "notes": ["Our DFT code projects the states on free atoms' orbitals, made orthogonal by Löwdin's method, and our own script averages over energy, so counts and shares are approximate.", "A shell's centre is the mean energy of the middle 80% of its filled states, over all its element's atoms, and its marks are the means around their 10% and 90% points. Its count includes its share of the bonds, so a formally empty shell has one too.", "Energies are from the Fermi level, and states are counted down to −12 eV, or −17 for Er 5d, Ge 4s and Ge 4p. A shell may have gaps between its marks, so its centre is a mean and needn't be a level. Weight in a distant band can pull a mark far out, and the centre too.", "Densities of states are of both spins, and are converged to about 5%, except beside narrow peaks and in dips. Those at the Fermi level are averaged over about 0.1 eV, so beside a steep edge they take in its tail.", "The rest of the states lies in shells that aren't named, such as most elements' outer s, or in no orbital, as between the atoms. Most metals' empty p shells aren't projected on, so their neighbours' counts and shares take in part of that weight.", "The d shell of Er is wide enough to take in part of the neighbours' states, so its weight in the filled states and at the Fermi level can be too high.", "The remaining notes are on the crystal's structure and ground state.", "Er is calculated as trivalent, with its 4f electrons held in the core, so their moment and levels are left out. Its PAW file is pslibrary's, regenerated with an added f projector that was set by agreement with VASP."], "values": {"filled_shells": {"Er 5d": {"electrons_per_atom": 2.0, "centre_eV": -2.74, "lower_mark_eV": -5.4, "upper_mark_eV": -0.6}, "Rh 4d": {"electrons_per_atom": 8.4, "centre_eV": -2.64, "lower_mark_eV": -4.5, "upper_mark_eV": -1.0}, "Ge 4s": {"electrons_per_atom": 1.3, "centre_eV": -9.77, "lower_mark_eV": -10.4, "upper_mark_eV": -6.0}, "Ge 4p": {"electrons_per_atom": 2.8, "centre_eV": -3.95, "lower_mark_eV": -5.6, "upper_mark_eV": -1.0}}, "states_at_the_fermi_level_per_eV_per_atom": 0.52, "mean_states_per_eV_per_atom_in_ranges_from_the_fermi_level": {"−1.5 to 0 eV": 0.81, "−0.3 to 0 eV": 0.54, "0 to 0.3 eV": 0.46, "0 to 1.5 eV": 0.44}, "shares_at_the_fermi_level_percent": {"Rh 4d": 42, "Er 5d": 27, "Ge 4p": 13, "Ge 4s": 1, "the rest": 16}, "states_at_the_fermi_level_per_eV_per_atom_of_its_element": {"Er 5d": 0.43, "Rh 4d": 0.44, "Ge 4s": 0.028, "Ge 4p": 0.42}}, "structure": {"cell": {"a": 5.54, "c": 11.691}, "sites": [["Er", "6c", 0, 0, 0.3702], ["Rh", "9d", 0.5, 0, 0.5], ["Ge", "3a", 0, 0, 0]], "relaxed_in": "r²SCAN", "starting_structure": "a calculated one from the Materials Project"}, "ground_state": {"method": "r²SCAN", "program": "our DFT code", "energy_above_hull_meV_per_atom": 0, "magnetic_order_without_4f_moments": "none"}, "notes_on_the_results": {"notes": ["Within 1.5 eV of the Fermi level the density of states, per eV and atom and averaged over about 0.1 eV, is highest (1.48) at −1.35 eV. Within 1.5 eV of the Fermi level it is lowest (0.30) at +0.45 eV."]}, "run_times": {"this_property": ["Our DFT code, r²SCAN single point with density of states (6 atoms, 8×8×8 k-mesh, 15×15×15 k-mesh for the density of states): 13 s on 16 vCPUs (AMD EPYC)."]}}